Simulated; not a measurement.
{"formula": "PrRhSi2", "space_group": "Cmcm", "property": "Bader charges", "method": {"name": "r²SCAN, with Bader's analysis of the density", "program": "our DFT code", "known_error": "In our tests on ten compounds of lanthanides with 4f in the core, our DFT code's charge on the lanthanide was 0.03 to 0.08 e higher than VASP's, and no other element's differed by more."}, "notes": ["Sites are numbered by element in the order of the structure's list, and are given only where an element's atoms differ by 0.05 e or more.", "A Bader charge is not an oxidation state: in a salt it's usually smaller, and in an alloy it also counts how the atoms share the space.", "Our own script averages the atoms' charges, and gives any maximum of the density on a bond between two like atoms of a non-metal or metalloid to those atoms.", "Electrons between the atoms, as in an electride, count as an atom's unless the density has a maximum there.", "The remaining notes are on the crystal's structure and ground state.", "Pr is calculated as trivalent, with its 4f electrons held in the core, so their moment and levels are left out. Its PAW file is pslibrary's, regenerated with an added f projector that was set by agreement with VASP."], "values": {"mean_charges_e": {"Pr": 1.56, "Rh": -1.45, "Si": -0.05}, "charges_of_unlike_sites_e": {"Si1": -0.57, "Si2": 0.46}, "mean_basin_volumes_Å3": {"Pr": 19.9, "Rh": 20.8, "Si": 17.4}}, "structure": {"cell": {"a": 4.293, "b": 16.811, "c": 4.184}, "sites": [["Pr", "4c", 0, 0.1056, 0.25], ["Rh", "4c", 0, 0.3194, 0.25], ["Si", "4c", 0, 0.4597, 0.25], ["Si", "4c", 0, 0.7507, 0.25]], "relaxed_in": "r²SCAN", "starting_structure": "a calculated one from the Materials Project"}, "ground_state": {"method": "r²SCAN", "program": "our DFT code", "energy_above_hull_meV_per_atom": 1, "magnetic_order_without_4f_moments": "none"}, "run_times": {"this_property": ["Our DFT code, r²SCAN single point with Bader charges (8 atoms, 576 k-points): 31 s on 4 vCPUs (AMD EPYC)."]}}